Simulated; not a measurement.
{"formula": "MgRu2O8", "space_group": "P1", "property": "a calculation that gave no result", "of": {"calculation": "a switching path"}, "method": {"name": "a switching path, for the crystal as relaxed in r²SCAN+rVV10", "program": "The DFT code for the ground state"}, "notes": ["The remaining notes are on the crystal's structure and ground state.", "Without a U, the gap in r²SCAN+rVV10 of a compound with moments on an open d shell can be several times too narrow.", "r²SCAN+rVV10 can choose the wrong magnetic order, or give one to a crystal that really has none."], "caution": "The crystal's structure or ground state is in some doubt; see the notes after the results.", "structure": {"cell": {"a": 5.471, "b": 5.574, "c": 6.873, "alpha": 70.9, "beta": 72.42, "gamma": 67.31}, "sites": [["Mg", "1a", 0, 0, 0], ["Ru", "1a", 0.3112, 0.2655, 0.4913], ["Ru", "1a", 0.6865, 0.6615, 0.0789], ["O", "1a", 0.0498, 0.2632, 0.7068], ["O", "1a", 0.2395, 0.1875, 0.3024], ["O", "1a", 0.3554, 0.5736, 0.4053], ["O", "1a", 0.3842, 0.8596, -0.0062], ["O", "1a", 0.5913, 1.0347, 0.5695], ["O", "1a", 0.7882, 0.7722, 0.2443], ["O", "1a", 0.773, 0.314, 0.1177], ["O", "1a", 0.9264, 0.7649, 0.8604]], "relaxed_in": "r²SCAN+rVV10", "starting_structure": "a calculated one from the Materials Project"}, "ground_state": {"method": "r²SCAN+rVV10", "program": "dft", "energy_above_hull_meV_per_atom": 245, "magnetic_order": "ferromagnetic", "kind_of_order_is_decided_in_this_method": false}, "notes_on_the_results": {"notes": ["The polarisation would be the change from a reference, a non-polar structure halfway to the reversed crystal, and each one that DFT was given couldn't be relaxed, or changed too far as it relaxed. The search found only far references, which take a large shear, or a shift of over 1.2 Å for some atom or 0.56 Å as a root mean square. A real crystal may well not switch by so long a route. Of four far references that were found, DFT was given only the nearest two. In r²SCAN+rVV10 the crystal's own gap is only 0.15 eV, just under our limit of 0.15 eV, below which a Berry phase may not be converged.", "The remaining notes are on the crystal's structure and ground state.", "The crystal's relaxation moved far from the starting structure.", "The crystal's strongest bonds, judged by their lengths, formed layers before its relaxation, and now form a three-dimensional network.", "Started from a learned potential's guess instead, DFT relaxes the crystal into another form, with space group P1 and 13.56 Å³ per atom, which is 43 meV per atom lower.", "Another structure of this formula, one from the Materials Project in space group C2/m, lies 84 meV per atom below the crystal.", "The ground state leaves out spin–orbit coupling, which is strong on Ru, and can change or remove the moments, and with them the order and any gap."]}, "run_times": {"this_calculation": ["The learned potential PET-OMat, screening of polarisation-switching paths (11 atoms, 4 paths): 26 s on 4 vCPUs (AMD EPYC).", "r²SCAN+rVV10 relaxation, 6 runs (11 atoms, spin-polarised): from 38 s (336 k-points, 6 steps) to 72 s (120 k-points, 27 steps) on 16 vCPUs (AMD EPYC), summing to 5.5 min.", "r²SCAN+rVV10 single point (11 atoms, 720 k-points, spin-polarised): 34 s on 16 vCPUs (AMD EPYC).", "Together these used 99 vCPU-minutes."]}}